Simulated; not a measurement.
{"formula": "Li7TaO6", "space_group": "R3", "property": "point defect", "of": {"defect": "Cl on O's site", "site": ["O", "9b", 0.0555, 0.3539, 0.932]}, "method": {"name": "HSE06 supercell at one k-point, with the atoms held where r²SCAN left them after a search in PBEsol, and corrected for its size", "program": "VASP 6.6.1, with our DFT code for the band gap and the permittivities, and pydefect 0.10.1 for the correction", "known_error": "Twenty donors' levels were 0.13 eV from measured ones on average, but the eight deeper than 0.1 eV were 0.3 off and the worst 1.2."}, "notes": ["Charges from +1 to −1 were calculated, in a supercell of 84 atoms whose images lie 9.7 Å apart. There, at one mean-value k-point, away from Γ, VASP relaxed nine defect structures with PBEsol, and then, with r²SCAN, the best at each charge that the defect held. A relaxation stops, often at its first step in the second functional, once it is predicted to gain under 4 meV more in the first or 8 meV in the second, and that gain is counted. One that runs out of steps may have up to 50 meV left. The size correction (after Kumagai and Oba) uses a static permittivity of 11.4 to 14.2 by axis. Of two sites it is on the one that is lowest at a charge of +1, by 0.05 eV in PBEsol. Its other charges were started only there, and on another site its levels may differ.", "Only the nearest neighbours are listed, so longer bonds may be left out.", "In such a compound of Ta, HSE06's gap may be too wide as well as too narrow, and the levels' depths err with it.", "The remaining notes are on the crystal's structure and ground state.", "In a wide-gap oxide of Ti, V, Nb, Ta, Mo or W, the gap in r²SCAN is typically 0 to 15% below the measured edge of absorption, by our tests."], "caution": "Some of these results are doubtful; see the notes after them.", "values": {"host_band_gap_eV": 6.1, "stable_charges": [1, 0], "transition_levels": [{"charges": "+1/0", "above_valence_band_eV": 5.14, "below_conduction_band_eV": 0.95}]}, "structure": {"cell": {"a": 5.516, "c": 14.574}, "sites": [["Li", "3a", 0, 0, 0], ["Li", "9b", 0.0059, 0.3893, 0.4619], ["Li", "9b", 0.0163, 0.7291, 0.564], ["Ta", "3a", 0, 0, 0.3475], ["O", "9b", 0.0487, 0.6766, 0.0949], ["O", "9b", 0.0555, 0.3539, 0.932]], "relaxed_in": "r²SCAN", "starting_structure": "a calculated one from the Materials Project"}, "ground_state": {"method": "r²SCAN", "program": "our DFT code", "energy_above_hull_meV_per_atom": 35, "magnetic_order": "none"}, "notes_on_the_results": {"notes": ["VASP then ran HSE06 on two of the defect's structures and on the perfect cell, with the atoms held. Those are the states that were stable in r²SCAN or might become so, and the hybrid hasn't tested any other charge. The valence-band top is the perfect cell's highest level, moved by r²SCAN's step from its k-point to the true top, and the gap of 6.1 eV is HSE06's by our DFT code. These values leave out spin–orbit coupling, which narrows the ground state's gap by 0.05 eV.", "As the Fermi level rises through the gap, the defect's charge goes from +1 to 0. (+1/0) lies 5.14 eV above the valence-band top and 0.95 eV below the conduction-band bottom. No negative state was found to be stable in the gap.", "Counting from the valence-band top, the study from r²SCAN's energies, in the same gap, has (+1/0) at 5.20 eV.", "At a charge of +1, it has 5 Li at 2.12 to 2.37 Å and 1 Ta at 2.59 Å, where O had 5 Li at 1.94 to 2.07 Å and 1 Ta at 2.03 Å, and lies 0.3 Å off the site. At a charge of 0, with one unpaired electron and 85% of the atoms' spin on one Ta, it has 5 Li at 2.12 to 2.35 Å and 1 Ta at 2.53 Å, where O had 5 Li at 1.94 to 2.07 Å and 1 Ta at 2.03 Å, and lies 0.4 Å off the site.", "At a charge of −1 the extra electrons spread widely from each of the search's usual starting structures that settled in PBEsol, whose conduction band lies too low. A DX centre isn't ruled out."]}, "run_times": {"this_property": ["Our DFT code, HSE06 single point with band energies (14 atoms, 50 k-points, bands at 4 k-points): 29 s on 16 vCPUs (AMD EPYC).", "Our DFT code, r²SCAN single point with band energies (14 atoms, 196 k-points, bands at 4 k-points): 10 s on 4 vCPUs (AMD EPYC).", "Our DFT code, r²SCAN DFPT Γ-point phonons, permittivity and Born charges with their ground state (14 atoms, 4×4×4 k-mesh, further k-points of its own for the field's response): 13 s on 16 vCPUs (AMD EPYC).", "pydefect, finite-size charge corrections, 10 runs: 2 s each on 4 vCPUs, summing to 20 s.", "Its runs, timed or not, include those on the perfect crystal, and the semilocal search for the defect's structures."]}}